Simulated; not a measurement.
{"formula": "AgVF6", "space_group": "C2/m", "property": "orbital make-up of the electronic states", "method": {"name": "r²SCAN, with Löwdin's projections of the states", "program": "our DFT code", "known_error": "In our tests on 61 crystals, our DFT code and VASP agreed within 0.05 eV on a centre and 1 point on a share nine times in ten, but another choice of orbitals often changes a share by 10 to 60% of itself, and typically moves a centre by 0.1 eV, or by 0.3 for an early metal's d and 0.7 for a metal's p."}, "notes": ["Our DFT code projects the states on free atoms' orbitals, made orthogonal by Löwdin's method, and our own script averages over energy, so counts and shares are approximate.", "A shell's centre is the mean energy of the middle 80% of its filled states, over all its element's atoms, and its marks are the means around their 10% and 90% points. Its count includes its share of the bonds, so a formally empty shell has one too.", "What a shell has below the lowest energy that is counted, as in the 2s bands of N, O and F, is left out, so its count can be short.", "Energies are from the valence-band top, and states are counted down to −12 eV. A shell may have gaps between its marks, so its centre is a mean and needn't be a level. Weight in a distant band can pull a mark far out, and the centre too.", "The shares of the highest filled and the lowest empty state are means over any states that are degenerate with them. Those within 0.3 eV can differ, since a flatter band nearby can outweigh that state.", "The rest of the states lies in shells that aren't named, such as most elements' outer s, or in no orbital, as between the atoms. Most metals' empty p shells aren't projected on, so their neighbours' counts and shares take in part of that weight.", "The remaining notes are on the crystal's structure and ground state.", "r²SCAN puts Cu's and Ag's filled d levels too high, so such a compound's gap is typically 1 to 2 eV too narrow, and can close."], "caution": "The crystal's structure or ground state is in some doubt; see the notes after the results.", "values": {"filled_shells": {"Ag 4d": {"electrons_per_atom": 9.8, "centre_eV": -0.75, "lower_mark_eV": -2.2, "upper_mark_eV": -0.2}, "V 3d": {"electrons_per_atom": 2.6, "centre_eV": -5.75, "lower_mark_eV": -6.5, "upper_mark_eV": -3.3}, "F 2p": {"electrons_per_atom": 5.5, "centre_eV": -4.17, "lower_mark_eV": -6.0, "upper_mark_eV": -2.9}}, "shares_within_0.3_eV_of_the_valence_band_top_percent": {"Ag 4d": 82, "F 2p": 14, "V 3d": 2, "the rest": 1}, "shares_within_0.3_eV_of_the_conduction_band_bottom_percent": {"V 3d": 72, "F 2p": 24, "Ag 4d": 2, "the rest": 3}, "shares_of_the_highest_filled_state_percent": {"Ag 4d": 81, "F 2p": 18, "the rest": 1}, "shares_of_the_lowest_empty_state_percent": {"V 3d": 75, "F 2p": 21, "the rest": 4}}, "structure": {"cell": {"a": 8.079, "b": 6.165, "c": 5.184, "beta": 116.81}, "sites": [["Ag", "2a", 0, 0, 0], ["V", "2d", 0, 0.5, 0.5], ["F", "4i", 0.271, 0, 0.4714], ["F", "8j", 0.0702, 0.2954, 0.7736]], "relaxed_in": "r²SCAN", "starting_structure": "a calculated one, made by putting other elements into a structure from the Materials Project or the Crystallography Open Database and relaxing it with the learned potential PET-OMat"}, "ground_state": {"method": "r²SCAN", "program": "our DFT code", "energy_above_hull_meV_per_atom": 9, "magnetic_order": "none"}, "notes_on_the_results": {"notes": ["The remaining notes are on the crystal's structure and ground state.", "The crystal's relaxation moved far from the starting structure.", "The crystal lies 9 meV per atom above another structure of this formula, one from Alexandria in space group R-3."]}, "run_times": {"this_property": ["Our DFT code, r²SCAN single point with density of states (8 atoms, 6×6×6 k-mesh, 12×12×12 k-mesh for the density of states): 13 s on 16 vCPUs (AMD EPYC)."]}}